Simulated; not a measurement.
{"formula": "Sr2Cu4ZnGe3", "space_group": "P-4m2", "property": "electric field gradients and quadrupole couplings", "method": {"name": "r²SCAN", "program": "dft", "known_error": "In our tests on 74 crystals, 83 quadrupole couplings of various elements lay typically 10% from the measured ones, and within 25% four times in five, though small ones can be far off."}, "notes": ["The gradients are for atoms at rest. Vzz is the tensor's principal value of largest size. A coupling is the size of eQVzz/h, for the isotope's tabulated quadrupole moment Q (Stone, IAEA, INDC(NDS)-0833, 2021). A site's number counts its element's sites in the structure's order."], "caution": "Some of these results are doubtful; see the notes after them.", "values": {"sites": {"Sr": {"Vzz_1e21_V_per_m2": 1.91, "asymmetry": 0.11, "isotope": "87Sr", "quadrupole_coupling_size_MHz": 14.1, "highest_NQR_line_MHz": 2.34}, "Cu1": {"Vzz_1e21_V_per_m2": 0.33, "asymmetry": 0.0, "Vzz_axis": "along c", "isotope": "63Cu", "quadrupole_coupling_size_MHz": 1.74, "highest_NQR_line_MHz": 0.87}, "Cu2": {"Vzz_1e21_V_per_m2": 0.57, "asymmetry": 0.0, "Vzz_axis": "along c", "isotope": "63Cu", "quadrupole_coupling_size_MHz": 3.02, "highest_NQR_line_MHz": 1.51}, "Cu3": {"Vzz_1e21_V_per_m2": 3.61, "asymmetry": 0.06, "Vzz_axis": "at right angles to c", "isotope": "63Cu", "quadrupole_coupling_size_MHz": 19.2, "highest_NQR_line_MHz": 9.62}, "Zn": {"Vzz_1e21_V_per_m2": 2.34, "asymmetry": 0.0, "isotope": "67Zn", "quadrupole_coupling_size_MHz": 6.91, "highest_NQR_line_MHz": 2.07}, "Ge1": {"Vzz_1e21_V_per_m2": -5.73, "asymmetry": 0.0, "isotope": "73Ge", "quadrupole_coupling_size_MHz": 27.1, "highest_NQR_line_MHz": 4.52}, "Ge2": {"Vzz_1e21_V_per_m2": 3.13, "asymmetry": 0.23, "isotope": "73Ge", "quadrupole_coupling_size_MHz": 14.8, "highest_NQR_line_MHz": 2.46}}}, "structure": {"cell": {"a": 4.26, "c": 10.084}, "sites": [["Sr", "2g", 0, 0.5, 0.245], ["Cu", "1a", 0, 0, 0], ["Cu", "1b", 0.5, 0.5, 0], ["Cu", "2g", 0, 0.5, 0.6272], ["Zn", "1c", 0.5, 0.5, 0.5], ["Ge", "1d", 0, 0, 0.5], ["Ge", "2g", 0, 0.5, 0.8732]], "relaxed_in": "r²SCAN", "starting_structure": "a calculated one from the Alexandria database"}, "ground_state": {"method": "r²SCAN", "program": "dft", "energy_above_hull_meV_per_atom": 61, "magnetic_order": "none"}, "notes_on_the_results": {"notes": ["At Cu1, a coarser mesh of k-points changes the gradient by 18%.", "By Löwdin's projections, Cu1's d orbitals hold 9.70 electrons, and dxy + dx²−y² − (dxz + dyz)/2 − dz² is 0.00, with z along the axis of Vzz; Cu2's d orbitals hold 9.70 electrons, and dxy + dx²−y² − (dxz + dyz)/2 − dz² is 0.00, with z along the axis of Vzz; Cu3's d orbitals hold 9.72 electrons, and dxy + dx²−y² − (dxz + dyz)/2 − dz² is −0.02, with z along the axis of Vzz. These counts move charge from anions to cations, so they compare only between sites with like neighbours, and to about 0.03 electron. A positive imbalance makes Vzz more positive, but uneven p orbitals, which aren't counted, often outweigh it.", "At Sr, Zn, Ge1 and Ge2, a coarser mesh of k-points may change the gradient by up to a quarter, or by 0.04 × 10²¹ V/m² where it is small."]}, "run_times": {"this_property": ["r²SCAN single point with electric field gradients (10 atoms, 2,250 k-points): 46 s on 16 vCPUs (AMD EPYC).", "r²SCAN single point with electric field gradients (10 atoms, 1,024 k-points): 68 s on 4 vCPUs (AMD EPYC).", "r²SCAN single point (10 atoms, 486 k-points): 59 s on 4 vCPUs (AMD EPYC).", "Together these used 21 vCPU-minutes."]}}